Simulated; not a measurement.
{"formula": "Ba2As6O11", "space_group": "P-1", "property": "Bader charges", "method": {"name": "r²SCAN, with Bader's analysis of the density", "program": "our DFT code", "known_error": "In our tests on over 100 crystals, our DFT code's and VASP's mean charges of an element differed by 0.01 e in the median, and by about 0.3 e at most, in perchlorates, where our DFT code's match a calculation with all the electrons."}, "notes": ["A Bader charge is not an oxidation state: in a salt it's usually smaller, and in an alloy it also counts how the atoms share the space.", "Our own script averages the atoms' charges, and gives any maximum of the density on a bond between two like atoms of a non-metal or metalloid to those atoms.", "The remaining notes are on the crystal's structure and ground state.", "The gap in r²SCAN is typically 20 to 30% too narrow, by our tests."], "values": {"mean_charges_e": {"Ba": 1.69, "As": 1.74, "O": -1.25}, "mean_basin_volumes_Å3": {"Ba": 24.3, "As": 17.9, "O": 15.0}}, "structure": {"cell": {"a": 8.344, "b": 9.099, "c": 9.373, "alpha": 73.74, "beta": 72.8, "gamma": 76.1}, "sites": [["Ba", "2i", 0.031, 0.4399, 0.2751], ["Ba", "2i", 0.4585, 0.5784, 0.2311], ["As", "2i", 0.099, 0.8951, 0.308], ["As", "2i", 0.1887, 0.1781, 0.9315], ["As", "2i", 0.2006, 0.735, 0.937], ["As", "2i", 0.2951, 0.2597, 0.5684], ["As", "2i", 0.3045, 0.828, 0.5689], ["As", "2i", 0.4172, 0.0912, 0.1827], ["O", "2i", 0.0163, 0.3158, 0.0154], ["O", "2i", 0.1038, 0.7379, 0.2429], ["O", "2i", 0.1504, 0.7874, 0.4942], ["O", "2i", 0.2065, 0.4358, 0.4795], ["O", "2i", 0.2518, 0.6858, 0.744], ["O", "2i", 0.2571, 0.3164, 0.7576], ["O", "2i", 0.2845, 0.193, 0.3095], ["O", "2i", 0.3061, 0.5623, 0.0166], ["O", "2i", 0.3199, 0.921, 0.2136], ["O", "2i", 0.3473, 0.2064, 0.0084], ["O", "2i", 0.4839, 0.6947, 0.4888]], "relaxed_in": "r²SCAN", "starting_structure": "a calculated one from the Materials Project"}, "ground_state": {"method": "r²SCAN", "program": "our DFT code", "energy_above_hull_meV_per_atom": 0, "magnetic_order": "none"}, "run_times": {"this_property": ["Our DFT code, r²SCAN single point with Bader charges (38 atoms, 64 k-points): 59 s on 16 vCPUs (Intel Xeon)."]}}